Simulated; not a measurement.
{"material": "amorphous In₆₆Sn₁₇Zn₁₇ oxide", "family": "amorphous oxide semiconductors", "design": {"base": "In", "second": "Zn", "second_percent": 17, "third": "Sn", "third_percent": 17, "fourth": null, "fourth_percent": 0}, "nominal_atomic_percent": {"In": 26.4, "O": 60.0, "Sn": 6.8, "Zn": 6.8}, "method": "The learned potential PET-MAD-S 1.6 cooled 6 melts of about 99 atoms (starting temperature 3100 to 3800 K) at 69 to 84 K/ps, with its pressure corrected to DFT's, to 45% of their starting temperature, and then to 300 K in a few ps. r²SCAN+rVV10 then relaxed each glass's atoms and volume at 0 K. Springs kept the hot anions from pairing. So fast a quench leaves more disorder than a real glass has, and the composition may really crystallise or unmix. VASP then calculated the cells in r²SCAN+rVV10 at one k-point, without spin. A cell counts as relaxed if no force is over 0.15 eV/Å. A learned potential proposes how the ions follow a strain or a field, and directions in which it slides are pinned. That can leave one cell's modulus a fifth too high. The moduli are Voigt's averages, an upper bound. Neighbours are counted within 1.32 times the cation's usual distance to its three nearest anions, and their means are over the cations. The mean bond length averages each kind of bond's median. The formation energy is from the elements' crystals and molecules, whose runs had their own cutoff and k-meshes, with no correction. The electrons' responses are plain r²SCAN's. ε∞ is from our DFT code, by perturbation theory on a 3×3×3 mesh, with the cells as VASP had relaxed them. The ions' part of κ is VASP's, with Born charges from a finite field at one k-point. The spectrum is VASP's, of independent electrons on a 3×3×3 mesh, with the empty bands raised by HSE06's shift. Tauc's line is fitted where α is 30,000 to 200,000 per cm, and no gap is given where it ends well below the cells' lowest transitions. The index is at 633 nm, from our DFT code's ε∞, with that spectrum's dispersion.", "check_against_measurements": {"summary": "Against measurements on dense films and bulk glasses of oxides and oxynitrides, this method's mean error, and its root-mean-square error in a change, were: density 1% low and 5% (45 cases); Young's modulus 18% low and 21% (29 cases); index 1% high and 3% (34 cases); dielectric constant κ 3% low and 37% (76 cases); Tauc gap 13% low and 23% (31 cases, and 1 with no value). Over amorphous materials of all sorts, they were 1% high and 2% for 50 bond lengths, and 1% high and 13% for 53 coordination numbers. No formation energy or thermal conductivity was compared. Those cases had ε∞ from VASP's finite field at one k-point, so the index and κ with our DFT code's ε∞ haven't been compared with measurements.", "properties": {"density": {"bar": "met", "least_change_taken_as_resolved": "12%"}, "Young's modulus": {"bar": "missed, with an error in a change of 21% (23% among films), against a bar of 11% and 64% for predicting no change", "least_change_taken_as_resolved": "26%"}, "refractive index": {"bar": "missed, with an error in a change of 4.1% among films, against a bar of 3.5% and 19% for predicting no change", "least_change_taken_as_resolved": "7%"}, "dielectric constant κ": {"bar": "missed, with an error in a change of 37% (45% among films), against a bar of 15% and 90% for predicting no change", "least_change_taken_as_resolved": "57%"}, "mean bond length": {"bar": "missed, with an error in a change of 2.7% among films, against a bar of 2% and 22% for predicting no change", "least_change_taken_as_resolved": "4%"}, "mean coordination number": {"bar": "missed, with an error in a change of 13% (15% among films), against a bar of 10% and 69% for predicting no change", "least_change_taken_as_resolved": "17%"}}}, "density_g_per_cm3": {"mean": 6.741, "standard_error": 0.04, "cells": 6}, "youngs_modulus_gpa": {"mean": 114.322, "standard_error": 3.611, "cells": 6}, "refractive_index": {"mean": 2.202, "standard_error": 0.012, "cells": 4}, "static_dielectric_constant": {"mean": 16.487, "standard_error": 0.892, "cells": 4}, "mean_coordination": {"mean": 5.544, "standard_error": 0.045, "cells": 6}, "mean_bond_length_angstrom": {"mean": 2.126, "standard_error": 0.005, "cells": 6}, "formation_energy_ev_per_atom": {"mean": -1.757, "standard_error": 0.004, "cells": 6}, "reuss_lower_bound_on_youngs_modulus_gpa": 104.364, "neighbours": {"In": {"O": {"number": 5.692, "median_distance_angstrom": 2.165}}, "O": {"In": {"number": 2.494, "median_distance_angstrom": 2.165}, "Sn": {"number": 0.677, "median_distance_angstrom": 2.068}, "Zn": {"number": 0.52, "median_distance_angstrom": 2.012}}, "Sn": {"O": {"number": 5.878, "median_distance_angstrom": 2.068}}, "Zn": {"O": {"number": 4.625, "median_distance_angstrom": 2.012}}}, "notes_on_the_results": {"remarks": ["HSE06's highest filled and lowest empty levels at Γ, which may be a defect's, lie 1.84, 2.08, 2.00, 2.08 eV apart in the cells. It puts the six levels on each side of the gap 1.13 eV further apart, on average, than r²SCAN does.", "No Tauc gap is given, since the fitted line ends below the cells' lowest transitions.", "The cells' own indices are 2.182, 2.182, 2.232, 2.213, and those cells' mean density is 6.781 g/cm³.", "These cells' mean spectrum absorbs at the index's wavelength (α is about 1,000 cm⁻¹), so that figure is the real part."]}, "run_times": ["r²SCAN response to a field in our DFT code, 4 runs (97 to 100 atoms): 29 to 38 s each on one H100."]}